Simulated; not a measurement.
{"formula": "CaAgScSe3", "space_group": "Cmcm", "property": "band gap", "method": {"name": "HSE06, without phonons or spin–orbit coupling, but for the values that name the coupling", "program": "dft", "known_error": "In our tests on 80 compounds of Cu or Ag, HSE06 missed the measured gap by 0.35 eV on average, and was usually too narrow."}, "notes": ["Coordinates of k are in the reciprocal axes of the conventional cell."], "structure": {"cell": {"a": 3.975, "b": 13.295, "c": 10.426}, "sites": [["Ag", "4c", 0, 0.4731, 0.25], ["Ca", "4c", 0, 0.7611, 0.25], ["Sc", "4a", 0, 0, 0], ["Se", "4c", 0, 0.0984, 0.25], ["Se", "8f", 0, 0.3609, 0.0511]], "relaxed_in": "r²SCAN", "starting_structure": "a calculated one from the Open Quantum Materials Database"}, "values": {"band_gap_eV": 1.75, "gap_type": "indirect", "valence_top_at": "Γ", "conduction_bottom_at": "zone-boundary point k = (0, 1, 0)", "least_direct_gap_eV": 1.92, "least_direct_gap_at": "zone-boundary point k = (0, 1, 0)", "band_gap_with_spin_orbit_eV": 1.67}, "ground_state": {"method": "r²SCAN", "program": "dft", "energy_above_hull_meV_per_atom": 99, "band_gap_eV": 1.23, "magnetic_order": "none"}, "notes_on_the_results": {"notes": ["The gap with spin–orbit coupling is HSE06's, less the 0.08 eV that the coupling takes from the gap in r²SCAN on this structure."]}, "run_times": {"this_property": ["HSE06 single point with band energies (12 atoms, 81 k-points, bands at 5 k-points): 30 s on 16 vCPUs (AMD EPYC).", "r²SCAN+SOC single point with band energies (12 atoms, 48 k-points, with a search for the band edges over many further k-points): 15 s on 16 vCPUs (AMD EPYC).", "Together these used 12 vCPU-minutes.", "Of these, the runs added for a study of the band edges with spin–orbit coupling (methods run: r²SCAN+SOC) used 4.0 vCPU-minutes.", "A calculation may also rest on runs that weren't added for it."]}}